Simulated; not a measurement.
{"formula": "Ba2SrSbO6", "space_group": "R-3", "property": "Mössbauer parameters", "of": {"nucleus": "121Sb"}, "method": {"name": "r²SCAN", "program": "dft", "known_error": "In our tests its isomer shifts missed 16 measured ones by 0.5 mm/s on average, and its quadrupole couplings missed 83 measured ones of various elements, three of them Sb's, by 10% in the median."}, "notes": ["The parameters are for atoms at rest. Velocities are for the γ ray of 37.13 keV. The coupling is eQVzz, for the ground level's tabulated quadrupole moment Q of −543 mb (Stone, IAEA, INDC(NDS)-0833, 2021).", "The hyperfine field rests on the calculated magnetic order, leaves out its orbital and dipolar parts, and isn't given as a value. At Sb in Pd₂MnSb it was 15% too large (Phys. Rev. C 13, OSTI 7362589).", "The isomer shift is against InSb, from the density at the nucleus by a straight line that is fitted to the measured shifts of 16 sites. In our tests that line put InSb itself at +0.47 mm/s, and not at zero. How well it ranks similar crystals hasn't been tested.", "Spin–orbit coupling is left out, which can move the gradients at and beside Sb. In our tests it moved some heavy elements' by next to nothing, and Bi's in Bi₂Se₃ by over half.", "The gradients are those of the magnetic state, whose order, uneven filling of the orbitals or slight distortion can give a site a gradient or an asymmetry that the structure's symmetry forbids.", "The remaining notes are on the crystal's structure and ground state.", "r²SCAN can give a metal moments that are too large, or that the real one lacks, and can choose the wrong order."], "caution": "The crystal's structure or ground state is in some doubt; see the notes after the results.", "values": {"sites": {"Sb": {"isomer_shift_mm_per_s": 8.33, "quadrupole_coupling_mm_per_s": -0.09, "Vzz_1e21_V_per_m2": 0.22, "asymmetry": 0, "Vzz_axis": "along c", "contact_hyperfine_field_T": null}}}, "structure": {"cell": {"a": 6.194, "c": 14.769}, "sites": [["Ba", "6c", 0, 0, 0.2535], ["Sr", "3a", 0, 0, 0], ["Sb", "3b", 0, 0, 0.5], ["O", "18f", 0.0388, 0.4586, 0.244]], "relaxed_in": "r²SCAN", "starting_structure": "a calculated one from the Alexandria database"}, "ground_state": {"method": "r²SCAN", "program": "dft", "energy_above_hull_meV_per_atom": 46, "magnetic_order": "ferromagnetic", "kind_of_order_is_decided_in_this_method": false}, "notes_on_the_results": {"notes": ["At Sb the calculation gives a contact hyperfine field of −9.7 T, counted as positive along the crystal's net spin moment.", "By Löwdin's projections, Sb's valence shell holds 0.95 s and 1.79 p electrons, of which the p orbital along the axis of Vzz holds 0.60 electrons, and the two across it 0.60 each on average. These counts move charge from anions to cations, so they compare only between sites with like neighbours, and to about 0.03 electron. In our tests an imbalance of under 0.2 electron followed the gradient poorly. In a few test crystals an s electron was worth about −19 mm/s of shift, and a p electron +1.", "The remaining notes are on the crystal's structure and ground state.", "The crystal's carriers and moments are those of holes in its anions' p bands. A functional without exact exchange spreads such holes too far, and so can a hybrid on the same symmetric structure. A real crystal would probably trap them, on single anions or in bonds between two, and not be a magnetic metal."]}, "run_times": {"this_property": ["r²SCAN single point with electric field gradients, 2 runs (10 atoms, spin-polarised): 38 s (11×11×11 k-mesh) and 79 s (14×14×14 k-mesh) on 16 vCPUs (AMD EPYC).", "r²SCAN single point (10 atoms, 8×8×8 k-mesh, spin-polarised): 27 s on 16 vCPUs (AMD EPYC).", "Together these used 38 vCPU-minutes."]}}